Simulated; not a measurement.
{"formula": "Ca2ScPt7Si3", "space_group": "I-4m2", "property": "relaxed structure and formation energy", "method": {"name": "r²SCAN", "program": "our DFT code", "known_error": "On alloys and other crystals with few anions or none in our tests, it missed measured formation enthalpies by 0.05 eV per atom and volumes by 1.5% on average. Its competing phases and elements may have used any of our builds. Put on one zero, their energies agreed within 0.13 meV per atom in nine of ten, but about one magnetic run in fifty ended in another state."}, "notes": ["A learned potential took the relaxation's first steps, and DFT finished it. No distortion of lower symmetry was looked for, except any that an order of spins or orbitals brings, so the crystal may be unstable against one.", "The values with spin–orbit coupling rest on a further run, with no atom moved. All the others leave it out. In our tests on six compounds, our DFT code and VASP differed by 0.01 eV per atom on average in the coupling's effect on the formation energy.", "The hull is built from a list of measured and predicted phases of these elements, in the same method. Most of those were relaxed by a learned potential and then loosely by DFT, which in a few left the potential's cell as it was.", "In our tests the cohesive energies of 22 transition metals missed by 0.4 eV per atom on average, and a compound carries its elements' errors in proportion.", "The states at the Fermi level are averaged over about 0.1 eV.", "A label such as Pt1 counts that element's sites, in the structure's order.", "The formation energy is relative to fcc Ca, hcp Sc (ferromagnetic in r²SCAN, unlike the real metal; the moments lower that metal by about 40 meV per Sc atom), fcc Pt and diamond Si.", "Our list of phases has no other structure of this formula, so none was compared."], "values": {"formation_energy_eV_per_atom": -1.116, "energy_above_hull_meV_per_atom": 0, "cohesive_energy_eV_per_atom": 5.88, "band_gap_eV": 0.0, "states_at_fermi_level_per_eV_per_atom": 0.24, "unenhanced_sommerfeld_coefficient_mJ_per_K2_per_mol_of_atoms": 0.57, "density_g_per_cm3": 11.54, "volume_Å3_per_atom": 17.44, "magnetic_order": "none", "formation_energy_with_spin_orbit_eV_per_atom": -1.087, "band_gap_with_spin_orbit_eV": 0.0, "states_at_fermi_level_with_spin_orbit_per_eV_per_atom": 0.24, "dimensions_of_bonding": 3, "is_polar": false, "nearest_neighbours_Å": {"Pt–Si": 2.35, "Pt–Pt": 2.86, "Sc–Pt": 2.86, "Ca–Pt": 3.09}, "neighbours": {"Ca": "9 Pt (4 at 3.09, 4 at 3.24 and 1 at 3.56 Å) and 6 Si at 3.11 Å", "Sc": "12 Pt at 2.86 Å [cuboctahedron]", "Pt1": "8 Pt at 2.86 Å and 4 Sc at 2.86 Å [cuboctahedron]", "Pt2": "3 Si (2 at 2.35 and 1 at 2.38 Å) and 5 Ca (4 at 3.09 and 1 at 3.56 Å)", "Pt3 and Pt4": "2 Si at 2.41 to 2.42 Å (114° apart), 2 Sc at 2.86 Å, 6 Pt at 2.86 Å and 2 Ca at 3.24 Å", "Si1": "4 Pt at 2.35 Å and 4 Ca at 3.11 Å", "Si2": "5 Pt (1 at 2.38, 2 at 2.41 and 2 at 2.42 Å) and 4 Ca at 3.11 Å"}, "lowest_mixture_of_other_formulas": [{"formula": "CaPt2Si", "space_group": "Cmcm", "share_of_atoms": 0.615, "formation_energy_eV_per_atom": -1.082, "structure_is_from": "our own calculations"}, {"formula": "ScPt2Si", "space_group": "Cmcm", "share_of_atoms": 0.205, "formation_energy_eV_per_atom": -1.214, "structure_is_from": "the Materials Project"}, {"formula": "ScPt5Si", "space_group": "P4/mmm", "share_of_atoms": 0.179, "formation_energy_eV_per_atom": -1.018, "structure_is_from": "Alexandria"}], "energy_above_that_mixture_meV_per_atom": -18}, "structure": {"cell": {"a": 4.048, "c": 27.673}, "sites": [["Ca", "4e", 0, 0, 0.1646], ["Sc", "2a", 0, 0, 0], ["Pt", "2b", 0, 0, 0.5], ["Pt", "4e", 0, 0, 0.2934], ["Pt", "4f", 0, 0.5, 0.0729], ["Pt", "4f", 0, 0.5, 0.5731], ["Si", "2c", 0, 0.5, 0.25], ["Si", "4e", 0, 0, 0.3793]], "relaxed_in": "r²SCAN", "before_relaxation": {"source": "a guess, made by putting other elements into another crystal's structure, and relaxing or resizing it with learned potentials", "space_group": "I-4m2", "cell": {"a": 4.087, "c": 27.326}, "sites": [["Ca", "4e", 0, 0, 0.1654], ["Sc", "2a", 0, 0, 0], ["Pt", "2b", 0, 0, 0.5], ["Pt", "4e", 0, 0, 0.2924], ["Pt", "4f", 0, 0.5, 0.074], ["Pt", "4f", 0, 0.5, 0.5747], ["Si", "2c", 0, 0.5, 0.25], ["Si", "4e", 0, 0, 0.379]]}}, "notes_on_the_results": {"notes": ["The relaxed crystal is itself among the listed phases, one built by analogy with a form of Ca₂ScPt₇P₃.", "No lower state came from starting with parallel spins."]}, "run_times": {"relaxation_and_ground_state": ["The learned potential PET-MAD, first guess at the structure, which DFT may not use (13 atoms): 19 s on 4 vCPUs (AMD EPYC).", "Our DFT code, r²SCAN single point, 5 runs (13 atoms): from 15 s (144 k-points, light settings) to 30 s (400 k-points) on 4 vCPUs (AMD EPYC), summing to 1.9 min.", "Our DFT code, r²SCAN relaxation (13 atoms, 243 k-points, 5 steps): 14 s on 16 vCPUs (AMD EPYC).", "Our DFT code, r²SCAN single point with band energies (13 atoms, 200 k-points, bands at 106 k-points): 17 s on 16 vCPUs (AMD EPYC).", "Our DFT code, r²SCAN single point with density of states (13 atoms, 147 k-points, 1,176-point k-mesh for the density of states): 16 s on 16 vCPUs (AMD EPYC).", "Our DFT code, r²SCAN+SOC single point with density of states (13 atoms, 147 k-points, 1,176-point k-mesh for the density of states): 50 s on 16 vCPUs (AMD EPYC).", "Together these used 35 vCPU-minutes."]}}